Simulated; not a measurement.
{"formula": "Pd5BiSb", "space_group": "P4/mmm", "property": "optical response and colour of a metal", "method": {"name": "r²SCAN", "program": "dft", "known_error": "In our tests on 21 metals, its reflectance near 633 nm missed the measured one by 4 percentage points in the median, but by 19 to 28 in copper, TiN and AuAl₂, and in an earlier test by 38 in VN."}, "notes": ["The spectrum is that of independent particles, without local fields or spin–orbit coupling. The free electrons' damping isn't calculated, but taken as 0.1 eV. The transitions between bands are smeared by 0.1 eV, and their lifetimes, which would smooth peaks and dips, are left out.", "A reflectance is a flat surface's at normal incidence, and the colour is that of its mirror reflection in daylight. They and ε are means over polarisations. The film is free-standing and has that mean ε, and the sunlight is AM1.5G. The sphere is far smaller than the wavelength, and a value for a range is a mean over photon energy.", "The lowest plasmon is taken as the first energy at which ε₁ rises through zero with an ε₂ under 2, or under 5 if that zero is sharp."], "values": {"unscreened_plasma_energy_of_free_electrons_eV": 4.88, "least_unscreened_plasma_energy_over_polarisations_eV": 4.62, "polarisation_of_plasmon_and_onset": "none, as they are those of the mean ε", "lowest_plasmon_eV": null, "interband_onset_eV": null, "reflectance_percent": {"450 nm": 49, "550 nm": 56, "633 nm": 61, "650 nm": 62}, "permittivity_at_633_nm": {"ε1": -7.7, "ε2": 18}, "interband_ε2": {"0.5 eV": 45, "0.75 eV": 32, "1 eV": 26, "1.25 eV": 25, "1.5 eV": 27, "2 eV": 17, "3 eV": 11, "5 eV": 6.1}, "plasmonic_quality_−ε1/ε2_at_633_nm": 0.42, "colour_CIELAB": {"L*": 80, "a*": 2, "b*": 7, "C*": 7}, "sunlight_absorbed_by_an_opaque_piece_percent": 39, "daylight_through_a_10_nm_film_percent": 29, "width_of_hyperbolic_range_eV": 0.0, "absorption_of_a_small_sphere_in_water_um2_per_um3": {"400 to 700 nm": 19, "700 to 1350 nm": 5.4}, "mean_interband_ε2_from_800_to_2500_nm": 29}, "structure": {"cell": {"a": 4.16, "c": 7.331}, "sites": [["Pd", "1a", 0, 0, 0], ["Pd", "4i", 0, 0.5, 0.2789], ["Bi", "1c", 0.5, 0.5, 0], ["Sb", "1b", 0, 0, 0.5]], "relaxed_in": "r²SCAN", "starting_structure": "a calculated one from the Alexandria database"}, "ground_state": {"method": "r²SCAN", "program": "dft", "energy_above_hull_meV_per_atom": 46, "magnetic_order": "none"}, "notes_on_the_results": {"notes": ["The free electrons' plasma energy is 4.88 eV (5.0 across c and 4.6 along c). The mean ε₁ first rises through zero at 4.99 eV, but with an ε₂ of 6.1 that is too damped to count as a plasmon. The mean ε has no plasmon up to 24 eV.", "The mean ε₂ of the transitions between bands is already over 1 at 0.3 eV, the lowest energy that is looked at, so no onset is given.", "At 633 nm, depending on the polarisation, it reflects 59% across c and 66% along c, a contrast of 6 points by the unrounded values.", "The absorption of a small sphere of it in water has no strong, clear peak between 0.5 and 5 eV, but rises to 66 μm² per μm³ by 5 eV. The sphere's plasmon needs ε₁ near −3.5 and a small ε₂.", "From 4.39 eV to 5.13 eV, ε₁ is negative for one polarisation and positive for another, and that is the widest of several such stretches. But to count as hyperbolic it has to be larger in size than ε₂ in both, and no such range is 0.05 eV wide. Within that stretch it comes nearest at 4.68 eV, where ε is −0.84 + 6.4i across c and 0.79 + 6.8i along c."]}, "run_times": {"this_property": ["r²SCAN single point with independent-particle optics (7 atoms, 486 k-points, 126 bands, k·p interpolation between the k-points): 72 s on 4 vCPUs (AMD EPYC)."]}}